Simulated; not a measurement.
{"subject": "a clean grain boundary", "material": "HfO2 (monoclinic)", "boundary": "(013) twin boundary", "method": "Plane-wave PAW DFT in our DFT code, at 0 K, without vibrations or spin–orbit coupling. The cell is a periodic bicrystal of 216 atoms, with two equivalent boundaries about 15 Å apart. r²SCAN relaxed its atoms (to 0.01 eV/Å, from a shaken start in place of the program's test for saddles) and its third vector, with the other two held at r²SCAN's bulk lattice. The boundary's energy is the bicrystal's excess over the perfect crystal, on the same k-points in the plane. The work of separation is the energy to part one boundary into two faces in the same repeat, so it has no plastic work and no larger reconstruction. The faces are as the cut leaves them, and may keep part of the boundary. r²SCAN relaxed the faces on a coarser mesh, and their energy is on the bicrystal's. The values in HSE06 and PBEsol are single points on r²SCAN's structures, scaled evenly to each method's own bulk volume. The bicrystal's mesh has 6 k-points (4 in HSE06), a Gaussian smearing of 0.01 eV is extrapolated to none, and the smooth cutoff's middle is 540 eV in r²SCAN, 510 eV in HSE06 and 510 eV in PBEsol. The search for lower electronic states was on for these energies.", "search": "Potentials only proposed the structures. 5,303 trials, many with annealing, varied the grains' slide and the boundary's number of atoms, in one coincidence cell alone, at the crystal's own composition. Most ran on the learned potential NEP89, and the learned potential PET-MAD ranked the best. The first two searches, which were independent, ended on the same energy. r²SCAN relaxed 3 candidates, and this is the lowest that ended soundly, or the simplest within 0.003 J/m² plus 0.7% of it. The cut is the weakest that the potential found among 99 flat and wavy ones, with the two weakest compared in r²SCAN.", "lab_check": "Too few measurements could be compared to pass or fail our energies of oxides' boundaries. The mean error of r²SCAN was 0.83 J/m² for 2 loosely measured polycrystals, MgO and Al₂O₃ (45% of their size). Two or three ordered boundaries stood for each.", "our_tests": "These are of samples from all our crystals. Of 62 boundaries searched again, about three times as long and from other seeds, 4 fell by 3 to 5% in energy and no other by over 1%. In 30, grains 1.7 times as thick changed the energy by 1.3% on average (at most 6.5%), and the excess volume by 0.03 Å (10% of its mean). Relaxing 13 again, with no symmetry and the program's own tolerances and test for saddles, left 12 within 0.5%, while one grain of the other transformed. On six, VASP's r²SCAN was within 3% of our DFT code's in the work of separation, and in the energy within 4%, or 0.003 J/m² for a twin of 0.02.", "doubts": ["Its work of separation is an upper bound, as a larger repeat or a further search may find a weaker cut.", "Some of these results are doubtful; see the notes after them."], "geometry": {"relation": "The upper grain is the lower one turned by 180° about the boundary's normal.", "disorientation_deg": 143, "lower_grain's_directions": {"x": "[100]"}, "r²SCAN_lattice_constants_A": [5.113, 5.182, 5.295], "r²SCAN_beta_deg": 99.5, "space_group": "P2₁/c", "in_series": ["twins by 180° about the boundary's normal"]}, "boundary_energy_J_m2": {"r²SCAN": 1.324, "HSE06": 1.306, "PBEsol": 1.305}, "work_of_separation_J_m2": {"r²SCAN": 2.25, "HSE06": 2.0, "PBEsol": 2.1}, "agreement": "The methods agree on the sign of the boundary's energy, and span 1% of r²SCAN's value. The methods agree on the sign of the work of separation, and span 11% of r²SCAN's value.", "r²SCAN_plain_faces": {"about": "r²SCAN relaxed the perfect crystal's slab, 14 Å thick or more and in its smallest repeat, at the flat cut on this plane that the potential found weakest. Where the grains' planes differ, it's the mean of their two slabs. Those faces may be polar, and then lie far above the reconstructed ones that a real crystal would have. The work to those faces is the work of that cleaving less the boundary's energy. ", "work_of_cleaving_the_perfect_crystal_J_m2": 3.59, "work_of_separation_to_those_faces_J_m2": 2.27}, "r²SCAN_form": {"about": "A bond joins unlike atoms within 2.81 Å, so any between like atoms go uncounted. An atom is disturbed if its nearest shells, of twelve or more atoms, lie, as a root mean square, over a tenth of the shortest bond from their places in either grain. A hole's radius is the distance from its middle to the nearest nucleus. Counts are for one boundary.", "excess_volume_A3_per_A2": 0.28, "repeat_in_coincidence_cells": 1, "repeat's_area_A2": 83.9, "the_boundary's_plane_is": "a mirror", "disturbed_atoms_per_nm2": 71.6, "net_bonds_missing_per_nm2": 6.0, "bonds_cut_in_separation_per_nm2": 17.9, "shortest_distances_A": {"bicrystal": {"Hf–Hf": 3.2, "Hf–O": 1.94, "O–O": 2.46}, "bulk": {"Hf–Hf": 3.31, "Hf–O": 2.04, "O–O": 2.53}}, "roomiest_hole's_radius_A": {"bicrystal": 2.33, "bulk": 2.03}}, "r²SCAN_sites": {"about": "The 12 most disturbed of the boundary's unlike sites, and then the bulk's. The bulk's charges and moments are each element's mean.", "columns": ["element", "height_over_the_boundary_A", "in_each_repeat", "bonds", "shortest_bond_A", "mean_bond_A", "voronoi_volume_A3", "bader_charge_e"], "rows": [["O", 0.0, 1, 3, 2.04, 2.05, 12.1, -1.3], ["O", 0.0, 1, 3, 1.98, 2.06, 14.3, -1.35], ["Hf", 0.0, 1, 6, 2.02, 2.06, 9.0, 2.67], ["Hf", 0.0, 1, 5, 1.98, 2.08, 11.1, 2.73], ["Hf", 0.0, 1, 7, 1.94, 2.31, 11.3, 2.71], ["O", 0.0, 1, 3, 2.04, 2.07, 13.0, -1.33], ["Hf", 0.0, 1, 7, 2.05, 2.13, 9.5, 2.68], ["O", 1.27, 2, 3, 2.02, 2.06, 11.8, -1.32], ["O", 0.0, 1, 3, 1.94, 2.14, 15.3, -1.33], ["O", 0.0, 1, 3, 2.11, 2.2, 14.0, -1.39], ["O", 1.76, 2, 3, 2.02, 2.08, 13.6, -1.35], ["O", 0.0, 1, 4, 2.02, 2.36, 15.1, -1.4], ["Hf", "bulk", null, 7, 2.04, 2.15, 9.2, 2.73], ["O", "bulk", null, 4, 2.14, 2.2, 12.2, -1.36], ["O", "bulk", null, 3, 2.04, 2.08, 13.2, -1.36]]}, "band_edges_eV": {"about": "The bicrystal's levels are of its sampled k-points alone, which can miss their extremes by tenths of an eV, and a level within about 0.05 eV of an edge can't be told from it. The grains' edges are the perfect crystal's, aligned by the potentials at the atoms in their middles, and where the grains differ, the edge nearer to midgap is taken, and their offset alone narrows the cell's gap. A level beyond its edge, or a gap wider than the crystal's, comes from that sampling or the thin grains, and means only that no level was found in the gap there.", "r²SCAN": {"gap": 4.31, "the_perfect_crystal's_gap": 4.59, "highest_filled_level_over_the_valence_edge": 0.27, "lowest_empty_level_over_the_conduction_edge": 0.0}, "HSE06": {"gap": 5.41, "the_perfect_crystal's_gap": 5.68, "highest_filled_level_over_the_valence_edge": 0.26, "lowest_empty_level_over_the_conduction_edge": -0.01}, "PBEsol": {"gap": 3.81, "the_perfect_crystal's_gap": 3.97, "highest_filled_level_over_the_valence_edge": 0.25, "lowest_empty_level_over_the_conduction_edge": 0.1}}, "r²SCAN_other_forms": [{"repeat_in_coincidence_cells": 1, "boundary_energy_J_m2": 1.324, "excess_volume_A3_per_A2": 0.29}, {"repeat_in_coincidence_cells": 1, "boundary_energy_J_m2": 1.352, "excess_volume_A3_per_A2": 0.56}], "r²SCAN_structure": {"about": "The relaxed bicrystal, in Cartesian Å. One boundary lies at z = 15.14, and the other at about 0.", "cell": [[5.113, 0.0, 0.0], [0.871, 16.399, 0.0], [0.0, 0.0, 30.272]], "atoms": ["O 1.74 6.37 0.00", "O 3.38 4.12 0.00", "O 1.18 9.32 0.00", "O 4.07 1.33 0.00", "O 2.16 12.68 0.00", "O 3.90 10.05 0.00", "Hf 5.13 5.31 0.00", "Hf 2.55 0.05 0.00", "Hf 5.40 13.69 0.00", "Hf 2.82 8.31 0.00", "O 4.03 14.83 1.26", "O 4.65 12.26 1.27", "O 0.78 3.95 1.37", "O 4.06 6.27 1.46", "O 1.42 0.99 1.47", "Hf 5.09 10.25 1.65", "Hf 4.88 2.17 1.74", "O 1.37 14.28 1.76", "Hf 2.82 12.79 1.93", "Hf 2.57 4.86 1.95", "O 3.53 8.68 2.01", "O 1.76 11.12 2.29", "O 3.84 0.56 2.55", "O 3.26 3.10 2.78", "O 0.84 8.80 2.92", "O 1.35 6.04 3.09", "Hf 5.19 15.02 3.12", "Hf 4.72 7.22 3.22", "O 4.07 11.00 3.34", "Hf 2.15 1.09 3.58", "O 0.54 2.39 3.61", "O 3.63 13.63 3.72", "Hf 2.48 9.76 3.76", "O 1.77 15.97 3.90", "O 3.67 5.34 3.90", "O 3.20 7.92 4.54", "O 0.91 13.63 4.55", "Hf 4.35 3.50 4.76", "O 4.09 15.99 4.87", "O 1.27 10.82 4.97", "Hf 4.76 12.08 4.98", "Hf 2.10 6.08 5.15", "O 0.44 7.29 5.20", "O 2.80 2.11 5.30", "Hf 2.53 14.64 5.37", "O 0.90 4.47 5.45", "O 3.62 10.19 5.71", "O 3.18 12.79 6.25", "O 5.12 2.19 6.28", "O 3.25 4.52 6.40", "Hf 4.33 8.36 6.45", "O 1.29 15.72 6.57", "Hf 3.91 0.58 6.59", "Hf 2.08 10.93 6.94", "O 5.54 12.18 6.95", "O 2.76 7.00 6.96", "Hf 1.68 3.15 6.98", "O 0.87 9.33 7.20", "O 3.65 15.09 7.32", "O 2.33 1.31 7.82", "O 5.12 7.06 7.94", "Hf 4.30 13.24 8.16", "O 3.22 9.40 8.18", "O 0.45 4.22 8.18", "Hf 3.90 5.47 8.20", "Hf 2.07 15.82 8.54", "O 4.69 0.68 8.56", "Hf 1.66 8.04 8.69", "O 2.74 11.88 8.74", "O 0.86 14.21 8.86", "O 2.80 3.61 8.89", "O 2.36 6.20 9.43", "O 5.09 11.93 9.69", "Hf 3.45 1.76 9.76", "O 3.18 14.29 9.84", "O 5.55 9.11 9.94", "Hf 3.89 10.32 9.98", "Hf 1.23 4.32 10.16", "O 4.71 5.58 10.16", "O 1.90 0.41 10.27", "Hf 1.64 12.90 10.37", "O 5.07 2.77 10.58", "O 2.79 8.48 10.60", "O 2.32 11.06 11.24", "O 4.21 0.43 11.24", "Hf 3.50 6.64 11.38", "O 2.35 2.77 11.41", "O 5.44 14.01 11.52", "Hf 3.83 15.31 11.56", "O 1.91 5.40 11.80", "Hf 1.26 9.18 11.92", "Hf 0.79 1.38 12.02", "O 4.64 10.36 12.05", "O 5.15 7.60 12.22", "O 2.73 13.30 12.36", "O 2.15 15.84 12.58", "O 4.23 5.28 12.84", "O 2.45 7.72 13.12", "Hf 3.41 11.54 13.18", "Hf 3.16 3.61 13.20", "O 4.61 2.12 13.38", "Hf 1.11 14.23 13.39", "Hf 0.90 6.15 13.48", "O 4.56 15.41 13.67", "O 1.92 10.13 13.67", "O 5.20 12.45 13.77", "O 1.33 4.13 13.86", "O 1.96 1.57 13.88", "O 4.25 10.03 15.14", "O 2.60 12.28 15.14", "O 4.81 7.07 15.14", "O 1.92 15.07 15.14", "O 3.82 3.72 15.14", "O 2.08 6.35 15.14", "Hf 0.85 11.09 15.14", "Hf 3.43 16.35 15.14", "Hf 0.58 2.71 15.14", "Hf 3.16 8.09 15.14", "O 1.96 1.57 16.39", "O 1.33 4.13 16.41", "O 5.20 12.45 16.51", "O 1.92 10.13 16.60", "O 4.56 15.41 16.61", "Hf 0.90 6.15 16.79", "Hf 1.11 14.23 16.88", "O 4.61 2.12 16.90", "Hf 3.16 3.61 17.07", "Hf 3.41 11.54 17.09", "O 2.45 7.72 17.15", "O 4.23 5.28 17.43", "O 2.15 15.84 17.69", "O 2.73 13.30 17.91", "O 5.15 7.60 18.05", "O 4.64 10.36 18.22", "Hf 0.79 1.38 18.25", "Hf 1.26 9.18 18.35", "O 1.91 5.40 18.47", "Hf 3.83 15.31 18.72", "O 5.44 14.01 18.75", "O 2.35 2.77 18.86", "Hf 3.50 6.64 18.89", "O 4.21 0.43 19.03", "O 2.32 11.06 19.03", "O 2.79 8.48 19.67", "O 5.07 2.77 19.69", "Hf 1.64 12.90 19.90", "O 1.90 0.41 20.00", "O 4.71 5.58 20.11", "Hf 1.23 4.32 20.11", "Hf 3.89 10.32 20.29", "O 5.55 9.11 20.33", "O 3.18 14.29 20.43", "Hf 3.45 1.76 20.51", "O 5.09 11.93 20.58", "O 2.36 6.20 20.84", "O 2.80 3.61 21.38", "O 0.86 14.21 21.41", "O 2.74 11.88 21.53", "Hf 1.66 8.04 21.58", "O 4.69 0.68 21.71", "Hf 2.07 15.82 21.73", "Hf 3.90 5.47 22.07", "O 0.45 4.22 22.09", "O 3.22 9.40 22.09", "Hf 4.30 13.24 22.11", "O 5.12 7.06 22.34", "O 2.33 1.31 22.46", "O 3.65 15.09 22.95", "O 0.87 9.33 23.07", "Hf 1.68 3.15 23.29", "O 2.76 7.00 23.31", "O 5.54 12.18 23.32", "Hf 2.08 10.93 23.33", "Hf 3.91 0.58 23.68", "O 1.29 15.72 23.70", "Hf 4.33 8.36 23.82", "O 3.25 4.52 23.87", "O 5.12 2.19 24.00", "O 3.18 12.79 24.03", "O 3.62 10.19 24.56", "O 0.90 4.47 24.82", "Hf 2.53 14.64 24.90", "O 2.80 2.11 24.98", "O 0.44 7.29 25.07", "Hf 2.10 6.08 25.12", "Hf 4.76 12.08 25.30", "O 1.27 10.82 25.30", "O 4.09 15.99 25.41", "Hf 4.35 3.50 25.51", "O 0.91 13.63 25.72", "O 3.20 7.92 25.74", "O 3.67 5.34 26.37", "O 1.77 15.97 26.38", "Hf 2.48 9.76 26.51", "O 3.63 13.63 26.55", "O 0.54 2.39 26.66", "Hf 2.15 1.09 26.69", "O 4.07 11.00 26.93", "Hf 4.72 7.22 27.06", "Hf 5.19 15.02 27.15", "O 1.35 6.04 27.19", "O 0.84 8.80 27.36", "O 3.26 3.10 27.49", "O 3.84 0.56 27.72", "O 1.76 11.12 27.98", "O 3.53 8.68 28.26", "Hf 2.57 4.86 28.32", "Hf 2.82 12.79 28.34", "O 1.37 14.28 28.51", "Hf 4.88 2.17 28.53", "Hf 5.09 10.25 28.62", "O 1.42 0.99 28.80", "O 4.06 6.27 28.81", "O 0.78 3.95 28.90", "O 4.65 12.26 29.00", "O 4.03 14.83 29.02"]}, "notes_on_the_results": {"doubts": ["Few or none of the search's random starts led straight to this form, so a lower one may well exist.", "With all its atoms free, the cleaved cell's thin grains or its second boundary changed, and r²SCAN's work of separation was 2.22 J/m². So the half of it around that boundary was held, which can leave the work a few per cent high.", "On the final mesh the cleaved cell has a force of 0.3 eV/Å left, counting its held atoms.", "The grains are distorted even in their middles (an atom's neighbours lie up to 0.21 Å from their places), so the two boundaries interact. ", "Its other forms may differ from it only in their grains' thickness."]}, "run_times": ["search for the boundary's low forms, on the learned potential NEP89 (in LAMMPS) and the learned potential PET-MAD, 4 runs: 2,355 to 3,194 s each on 16 vCPUs (AMD EPYC, Intel Xeon).", "r²SCAN relaxation of the bulk, in our DFT code (12 atoms): 27 s on 16 vCPUs (AMD EPYC).", "r²SCAN relaxation of one form of the boundary, with single points of it and of the perfect crystal, in our DFT code, 2 runs (216 atoms): 422 to 613 s each on 16 vCPUs (Intel Xeon).", "r²SCAN relaxation of one form of the boundary, with single points of it and of the perfect crystal, in our DFT code (234 atoms): 547 s on 32 vCPUs (Intel Xeon).", "r²SCAN single points of the bicrystal and the perfect crystal, in our DFT code (216 atoms): 494 s on 32 vCPUs (Intel Xeon).", "search for the weakest cut, on the learned potential PET-MAD, 2 runs (216 atoms): 327 to 339 s each on 16 vCPUs (AMD EPYC).", "r²SCAN relaxation and single point of the cleaved cell, in our DFT code, 3 runs (216 atoms): 887 to 1,683 s each on 32 vCPUs (AMD EPYC 9755, Intel Xeon).", "HSE06 relaxation of the bulk, in our DFT code (12 atoms): 187 s on 16 vCPUs (AMD EPYC).", "HSE06 single points of the bicrystal and the perfect crystal, in our DFT code (216 atoms): 178 s on one H100.", "HSE06 single point of the cleaved cell, in our DFT code (216 atoms): 176 s on one H100.", "PBEsol relaxation of the bulk, in our DFT code (12 atoms): 27 s on 16 vCPUs (AMD EPYC).", "PBEsol single points of the bicrystal and the perfect crystal, in our DFT code (216 atoms): 17 s on one H100.", "PBEsol single point of the cleaved cell, in our DFT code (216 atoms): 21 s on one H100.", "r²SCAN single points of the bicrystal and the perfect crystal, in our DFT code, 2 runs (216 to 234 atoms): 29 to 34 s each on one H100.", "search for the perfect crystal's weakest flat cut, on the learned potential PET-MAD (108 atoms): 192 s on 8 vCPUs (AMD EPYC).", "r²SCAN relaxation and single point of the cleaved cell, in our DFT code (108 atoms): 19 s on one H100."]}